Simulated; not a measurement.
{"formula": "TiGeO4", "space_group": "Cmmm", "property": "relaxed structure and formation energy", "method": {"name": "r²SCAN", "program": "dft", "known_error": "On oxides and halides in our tests, it missed measured formation enthalpies by 0.07 eV per atom and volumes by 1% on average. Its competing phases and elements may have used any of our builds. Put on one zero, their energies agreed within 0.13 meV per atom in nine of ten, but about one magnetic run in fifty ended in another state."}, "notes": ["A learned potential took the relaxation's first steps, and DFT finished it. No distortion of lower symmetry was looked for, except any that an order of spins or orbitals brings, so the crystal may be unstable against one.", "The hull is built from a list of measured and predicted phases of these elements, in the same method. Most of those were relaxed by a learned potential and then loosely by DFT, which in a few left the potential's cell as it was.", "In our tests the cohesive energies of 22 transition metals missed by 0.4 eV per atom on average, and a compound carries its elements' errors in proportion.", "A label such as O1 counts that element's sites, in the structure's order.", "The formation energy is relative to ω-Ti (lower in r²SCAN than its usual form), diamond Ge and O₂ molecules.", "The gap in r²SCAN is typically 20 to 30% too narrow, by our tests."], "values": {"formation_energy_eV_per_atom": -2.557, "energy_above_hull_meV_per_atom": 15, "cohesive_energy_eV_per_atom": 5.88, "band_gap_eV": 1.71, "gap_is_direct": true, "least_direct_gap_eV": 1.71, "density_g_per_cm3": 5.17, "volume_Å3_per_atom": 9.88, "magnetic_order": "none", "dimensions_of_bonding": 3, "is_polar": false, "nearest_neighbours_Å": {"Ge–O": 1.89, "Ti–O": 1.93}, "neighbours": {"Ti": "6 O (4 at 1.93 and 2 at 1.99 Å) [TiO₆ octahedron, angles 83 to 97°]", "Ge": "6 O (4 at 1.89 and 2 at 1.91 Å) [GeO₆ octahedron, angles 80 to 100°]", "O1": "1 Ge at 1.91 Å and 2 Ti at 1.93 Å", "O2": "2 Ge at 1.89 Å and 1 Ti at 1.99 Å"}, "shortest_distances_of_other_pairs_Å": {"Ti–Ti": 2.89, "Ge–Ge": 2.89, "Ti–Ge": 3.5}, "lowest_mixture_of_other_formulas": [{"formula": "GeO2", "space_group": "P4_2/mnm", "share_of_atoms": 0.5, "formation_energy_eV_per_atom": -1.818, "structure_is_from": "the Materials Project"}, {"formula": "TiO2", "space_group": "I4_1/amd", "share_of_atoms": 0.5, "formation_energy_eV_per_atom": -3.326, "structure_is_from": "the Materials Project"}], "energy_above_that_mixture_meV_per_atom": 15}, "structure": {"cell": {"a": 6.384, "b": 6.42, "c": 2.894}, "sites": [["Ti", "2a", 0, 0, 0], ["Ge", "2c", 0.5, 0, 0.5], ["O", "4h", 0.2002, 0, 0.5], ["O", "4i", 0, 0.3098, 0]], "relaxed_in": "r²SCAN", "before_relaxation": {"source": "a calculated one, made by putting other elements into a structure from the Materials Project or the Crystallography Open Database and relaxing it with the learned potential PET-OMat", "space_group": "Cmmm", "cell": {"a": 6.487, "b": 6.504, "c": 2.92}, "sites": [["Ti", "2a", 0, 0, 0], ["Ge", "2c", 0.5, 0, 0.5], ["O", "4h", 0.1985, 0, 0.5], ["O", "4i", 0, 0.3098, 0]]}}, "notes_on_the_results": {"notes": ["Through its 6 O, Ti shares edges with 2 Ti, and corners with 8 Ge. Through its 6 O, Ge shares edges with 2 Ge, and corners with 8 Ti.", "The TiO₂ in the mixture lies 14 meV per atom below its usual form, which is in space group P4_2/mnm (COD 9001681).", "Another structure of this formula, one from Alexandria in space group I-4m2, lies 41 meV per atom above the crystal.", "No moments survive from a start with parallel spins.", "The band gap is direct, at Γ."]}, "run_times": {"relaxation_and_ground_state": ["r²SCAN single point, 2 runs (6 atoms): 6 s (144 k-points, spin-polarised) and 6 s (576 k-points) on 4 vCPUs (Intel Xeon 6975P-C).", "r²SCAN relaxation (6 atoms, 144 k-points, 5 steps): 6 s on 4 vCPUs (Intel Xeon 6975P-C).", "r²SCAN single point with band energies, 2 runs (6 atoms, 144 k-points): 4 s (bands at 4 k-points) and 6 s (bands at 171 k-points) on 4 vCPUs (Intel Xeon 6975P-C).", "Together these used 1.9 vCPU-minutes."]}}